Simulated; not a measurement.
{"formula": "TaC", "space_group": "Fm-3m", "property": "dilute substitutional solute", "of": {"solute": "Ag"}, "method": {"name": "r²SCAN supercell, relaxed in a fixed cell and corrected for its strain", "program": "dft", "known_error": "In pure non-magnetic metals, plain r²SCAN missed 22 measured heats of solution by 0.13 eV on average and up to 0.5, 32 changes of volume by 0.6 Å³ and up to 3.8, with transition metals' the worst, and 18 bindings with a vacancy by 0.07 eV and up to 0.2, and all three heats at saturation were 0.3 to 0.7 eV too high; no compound was checked."}, "notes": ["One atom of Ag took the place of one of Ta or C in a supercell of 54 atoms that repeats every 9.5 Å, and the atoms were relaxed in the fixed cell. Each of two unlike sites was calculated.", "No site between the atoms was calculated. Each relaxation kept its starting symmetry, so a lower form with less would have been missed. Zero-point motion and the entropy of vibrations are left out.", "The values leave out spin–orbit coupling."], "values": {"replaces": "Ta", "heat_of_solution_from_its_element_eV": 4.13, "chemical_potential_of_the_replaced_atom_for_that_heat_from_its_element_eV": -1.38, "heat_of_solution_at_saturation_eV": 4.13, "change_of_volume_Å3_per_solute_atom": 3.7, "strongest_binding_with_a_neighbouring_vacancy_that_is_not_rare_at_that_chemical_potential_eV": 1.54, "that_vacancy_is_of": "C"}, "structure": {"cell": {"a": 4.462}, "sites": [["Ta", "4a", 0, 0, 0], ["C", "4b", 0.5, 0.5, 0.5]], "relaxed_in": "r²SCAN", "starting_structure": "a measured one from the Crystallography Open Database"}, "ground_state": {"method": "r²SCAN", "program": "dft", "energy_above_hull_meV_per_atom": 0, "magnetic_order": "none"}, "notes_on_the_results": {"notes": ["Its heat of solution on Ta is 4.13 eV, counted from fcc Ag (space group Fm-3m). That is for the growth of the host that favours the solute most, with a chemical potential, counted from the element at 0 K, of −1.38 eV for Ta, in equilibrium with elemental C. It would be 5.69 eV on C, in the growth that favours each. So those differences aren't site preferences. In a growth in which the host is poorest in Ta, the Ag prefers the site of Ta to that of C by 1.91 eV. In a growth in which the host is poorest in C, the Ag prefers the site of Ta to that of C by 1.20 eV. None of the compounds of Ag that were calculated would form first in that growth, so the heat at saturation is the same. The higher that is, the less dissolves.", "Relaxing moves the nearest atoms: 6 C by 0.11 Å outwards on average. By the cell's stress and the host's bulk modulus, each atom of Ag would swell the crystal by 3.7 Å³, or 34% of a mean atom's volume. For the fixed cell's strain, 0.02 eV has been taken off its energy there. The Ag has next to no moment.", "Its binding energy with a vacancy of C at 2.23 Å is 1.54 eV, so they attract. There the Ag, which is on Ta, moves 0.80 Å towards the empty site, which is 36% of the way. With other neighbours it is −0.62 eV for Ta at 3.16 Å. Each is counted from the solute and the vacancy in cells of their own, with every cell corrected for its strain. With the vacancy of C at 2.23 Å, the Ag has gone 36% of the way to that site, and the pair might part more easily by leaving it there. A lone vacancy takes 0.65 eV on C and 1.86 eV on Ta, in the growth for which the heat of solution is given. A kind that takes over 0.3 eV more than the cheapest is rare, and its binding doesn't count."]}, "run_times": {"this_property": ["Choice of a supercell: 5 s on 16 vCPUs (Intel Xeon).", "r²SCAN single point, 3 runs (2 atoms, 18×18×18 k-mesh): 5 to 10 s each on 4 vCPUs (Intel Xeon), summing to 22 s.", "r²SCAN single point, 19 runs: from 12 s (54 atoms, 3×3×3 k-mesh, spin-polarised) to 91 s (53 atoms, 6×6×6 k-mesh) on 16 vCPUs, summing to 10 min.", "r²SCAN relaxation in a fixed cell, 12 runs (3×3×3 k-mesh): from 7 s (54 atoms, 5 steps) to 36 s (53 atoms, 9 steps) on 16 vCPUs, summing to 4.0 min.", "Together these used 3.8 vCPU-hours.", "Its runs, timed or not, include those on the perfect crystal, but not any shared ones behind its elements' energies and its competing phases."]}}